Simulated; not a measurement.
{"formula": "Mg5ZrAu4", "space_group": "P4/mmm", "property": "magnetic moments under pressure", "method": {"name": "r²SCAN, from cells of slightly less and more volume with the shape and atoms relaxed, at 0 K", "program": "dft", "known_error": "In our tests of r²SCAN on three strongly magnetic metals, the net moment's fall with pressure was within 12% of the measured one in two of them, but three times too small in YFe₂, and in 29 crystals whose d ln m/d ln V was 1 or more, another meta-GGA found no magnetic order in half, and typically differed by a factor of two in the rest."}, "notes": ["The values leave out spin–orbit coupling.", "The remaining notes are on the crystal's structure and ground state.", "r²SCAN can give a metal moments that are too large, or that the real one lacks, and can choose the wrong order."], "caution": "The crystal's structure or ground state is in some doubt; see the notes after the results.", "structure": {"cell": {"a": 3.21, "c": 17.967}, "sites": [["Mg", "1a", 0, 0, 0], ["Mg", "2g", 0, 0, 0.1878], ["Mg", "2g", 0, 0, 0.3737], ["Zr", "1d", 0.5, 0.5, 0.5], ["Au", "2h", 0.5, 0.5, 0.0936], ["Au", "2h", 0.5, 0.5, 0.2825]], "relaxed_in": "r²SCAN", "starting_structure": "a calculated one from the Alexandria database"}, "values": {"log_moment_slope_with_log_volume": 1.54, "hydrostatic_bulk_modulus_GPa": 84.7}, "ground_state": {"method": "r²SCAN", "program": "dft", "energy_above_hull_meV_per_atom": 93, "magnetic_order": "antiferromagnetic", "kind_of_order_is_decided_in_this_method": false}, "notes_on_the_results": {"notes": ["With 2% less and more volume (steps of 0.02 in ln V), and the shape and atoms relaxed, in the same magnetic order, the pressure changes by +1.77 and −1.62 GPa, which is a bulk modulus of 84.7 GPa. Each 1% of volume changes a by 0.33% and c by 0.35%.", "The integral of the spin density's size, which is 0.09 μB per atom, changes by −3.06% when squeezed and by +3.10% when stretched, so d ln m/d ln V is 1.54.", "The remaining notes are on the crystal's structure and ground state.", "The magnetic order is undecided, since the lowest states are too close to rank with confidence.", "In its magnetic order, a distortion strains the crystal by up to 0.2% and shifts atoms by up to 0.03 Å, which is averaged out in the structure that is given."]}, "run_times": {"this_property": ["r²SCAN relaxation in a fixed cell, 8 runs (40 atoms, 120 k-points, spin-polarised): from 2.2 min (1 step) to 3.1 min (3 steps) on 16 vCPUs (Intel Xeon), summing to 22 min."]}}